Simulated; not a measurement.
{"material": "amorphous Y₀.₈Si₀.₂O₁.₆ on InGaSb₂", "family": "amorphous insulators on silicon, germanium and other cubic channels", "design": {"channel": "InGaSb2", "host": "Y", "guest": "Si", "share": 0.2, "nitrogen": 0}, "what": "one cell of amorphous Y₀.₈Si₀.₂O₁.₆", "formula": "Y32O64Si8", "method": "Quenched from the melt with the learned potential PET-MAD, which also gave the vibrations, and relaxed with its cell in r²SCAN (our DFT code). The gap with vibrations is from one snapshot, so its difference from the gap at rest is noisy. A gap is at Γ. It passes over one filled level for every 20 anions, and up to as many empty ones that are spread over fewer than ten atoms. The optical permittivity is from r²SCAN in VASP.", "check_against_measurements": {"summary": "This method failed its check, against internal photoemission from one group on 12 channels and photoemission from seven groups on silicon. Between channels, a change in the insulator's conduction edge over the channel's valence edge was 0.68 eV off (root mean square), where 0.5 was allowed and predicting no change gives 0.70. A change of insulator was 0.69 eV off for electrons, against 0.64, and 0.87 for holes, against 0.92. Without silica, both were about twice as far off as predicting no change. Against internal photoemission, the conduction edges of insulators other than silica lay 0.5 eV too low on silicon, on average, and 0.5 eV too high on germanium. Barriers for holes were 0.7 eV too high on average, and Al₂O₃'s and HfO₂'s on silicon 0.9 to 2.3 eV too high. Nine of the alloy channels weren't compared, SiGe among them. The channel's gap, which the barrier for electrons subtracts, is unchecked, as are the density, the permittivity and the bonds.", "properties": {}}, "caveats": ["By our own rule, a cell is partly crystallised if its cations' strongest Bragg peak is over half a perfect crystal's. Glassy ones have 0.15 to 0.4 of it, and some lie between.", "The hybrid's gaps of these glasses can miss those of real films by about 2 eV either way. Silica's is 9.9 eV against a measured 8.9 (Afanas'ev and Stesmans, 2000)."], "quench_ps": 13.8, "partly_crystallised": false, "density_g_cm3": 4.591, "optical_permittivity_zz": 3.505, "gap_ev": {"r2scan": 4.351, "hse06": 5.389, "dielectric_dependent_pbe0": 6.454, "dielectric_dependent_pbe0_with_vibrations": 6.348}, "cations": {"Si": {"anions_around": 4.0, "median_bond_angstrom": 1.627}, "Y": {"anions_around": 6.5, "median_bond_angstrom": 2.323}}, "largest_force_left_ev_angstrom": 0.061, "structure_from_learned_potential": {"lattice_angstrom": [[11.445, 0.0, 0.0], [0.0, 11.445, 0.0], [0.0, 0.0, 11.445]], "sites_fractional": [["Si", 0.2579, 0.9503, 0.1256], ["Y", 0.4809, 0.3255, 0.2611], ["O", 0.3508, 0.2306, 0.3579], ["Y", 0.0175, 0.9755, 0.293], ["O", 0.9889, 0.4007, 0.8999], ["O", 0.3443, 0.4626, 0.3102], ["O", 0.8848, 0.0807, 0.933], ["Y", 0.1848, 0.3259, 0.3881], ["O", 0.5286, 0.6101, 0.3358], ["Y", 0.4156, 0.7329, 0.1954], ["Si", 0.6234, 0.9796, 0.5312], ["O", 0.1867, 0.8833, 0.2308], ["Y", 0.6303, 0.528, 0.5165], ["Y", 0.5482, 0.9063, 0.0135], ["Si", 0.1089, 0.4689, 0.8637], ["Y", 0.0805, 0.7577, 0.1001], ["O", 0.6012, 0.6586, 0.6518], ["O", 0.9042, 0.2697, 0.2087], ["O", 0.3952, 0.3776, 0.0796], ["O", 0.4951, 0.1686, 0.676], ["O", 0.3929, 0.9076, 0.1281], ["Y", 0.1554, 0.9255, 0.6206], ["Y", 0.2843, 0.2256, 0.0022], ["O", 0.7927, 0.325, 0.0001], ["Y", 0.7949, 0.4272, 0.826], ["O", 0.8439, 0.1026, 0.3537], ["O", 0.1582, 0.5005, 0.4987], ["Y", 0.4291, 0.7333, 0.6488], ["Y", 0.0665, 0.2321, 0.7124], ["O", 0.793, 0.4463, 0.6019], ["O", 0.4896, 0.6499, 0.0345], ["O", 0.3124, 0.0209, 0.6443], ["O", 0.5452, 0.9058, 0.6231], ["O", 0.5904, 0.8242, 0.2088], ["Y", 0.6529, 0.1815, 0.9851], ["O", 0.8256, 0.6157, 0.8043], ["Y", 0.7561, 0.2638, 0.5436], ["Y", 0.4653, 0.0085, 0.773], ["O", 0.6996, 0.8888, 0.4509], ["O", 0.6787, 0.0208, 0.0947], ["O", 0.8434, 0.8489, 0.6936], ["O", 0.2301, 0.4324, 0.9302], ["Y", 0.9258, 0.51, 0.4886], ["Y", 0.0711, 0.9878, 0.9056], ["O", 0.4179, 0.3633, 0.7673], ["O", 0.6142, 0.2536, 0.152], ["O", 0.2268, 0.2678, 0.5728], ["Y", 0.2696, 0.7367, 0.8889], ["O", 0.9908, 0.6705, 0.5762], ["O", 0.3155, 0.6807, 0.3504], ["O", 0.5796, 0.354, 0.5969], ["O", 0.3504, 0.5998, 0.7736], ["O", 0.1458, 0.3034, 0.1082], ["Y", 0.7511, 0.3867, 0.1867], ["O", 0.042, 0.8821, 0.4617], ["Y", 0.9783, 0.2497, 0.0253], ["Y", 0.2816, 0.456, 0.6411], ["O", 0.0276, 0.5671, 0.0982], ["O", 0.6271, 0.5315, 0.9072], ["O", 0.0654, 0.1625, 0.3443], ["Y", 0.4315, 0.4863, 0.9153], ["O", 0.2468, 0.0871, 0.1186], ["O", 0.1085, 0.6104, 0.8694], ["Y", 0.8349, 0.919, 0.0409], ["O", 0.0895, 0.4635, 0.2865], ["O", 0.0244, 0.0422, 0.7127], ["O", 0.4161, 0.5518, 0.5236], ["O", 0.4703, 0.095, 0.9456], ["O", 0.9201, 0.3104, 0.4407], ["Si", 0.3986, 0.5719, 0.3844], ["Y", 0.7202, 0.6977, 0.2746], ["Y", 0.6952, 0.7571, 0.7799], ["Y", 0.2185, 0.4744, 0.1296], ["O", 0.1285, 0.1783, 0.8894], ["O", 0.5483, 0.0552, 0.4346], ["O", 0.0044, 0.9747, 0.1059], ["O", 0.7784, 0.6456, 0.4505], ["O", 0.692, 0.5716, 0.128], ["O", 0.8677, 0.5236, 0.2794], ["O", 0.118, 0.425, 0.7286], ["O", 0.2072, 0.8886, 0.0043], ["O", 0.6356, 0.2928, 0.8161], ["Y", 0.6816, 0.9928, 0.2834], ["Si", 0.6303, 0.6258, 0.0135], ["Si", 0.9969, 0.5563, 0.2346], ["Y", 0.9803, 0.7147, 0.7751], ["O", 0.8333, 0.8643, 0.2441], ["O", 0.0264, 0.688, 0.2868], ["O", 0.2573, 0.6661, 0.0786], ["O", 0.1406, 0.841, 0.7877], ["O", 0.7132, 0.0722, 0.5936], ["O", 0.667, 0.9615, 0.8506], ["Y", 0.8266, 0.0447, 0.7486], ["Si", 0.5338, 0.2974, 0.718], ["O", 0.8719, 0.2371, 0.7015], ["O", 0.6474, 0.3808, 0.3617], ["Si", 0.9326, 0.214, 0.3355], ["Y", 0.8685, 0.8071, 0.5096], ["Y", 0.1479, 0.6914, 0.4486], ["Y", 0.3828, 0.1459, 0.5233], ["O", 0.4368, 0.8272, 0.8353], ["O", 0.6854, 0.7551, 0.9817], ["O", 0.258, 0.7702, 0.5756], ["O", 0.9615, 0.8129, 0.9462]]}, "structure_after_r2scan": {"lattice_angstrom": [[11.394, -0.054, -0.278], [-0.054, 11.146, -0.216], [-0.278, -0.216, 11.672]], "sites_fractional": [["Si", 0.2604, 0.9519, 0.1186], ["Y", 0.4792, 0.3168, 0.2695], ["O", 0.338, 0.2478, 0.3711], ["Y", 0.0283, 0.9381, 0.284], ["O", 0.9926, 0.39, 0.8951], ["O", 0.3713, 0.4817, 0.2911], ["O", 0.8844, 0.0815, 0.9385], ["Y", 0.162, 0.3216, 0.3928], ["O", 0.5426, 0.6333, 0.359], ["Y", 0.4068, 0.7435, 0.1985], ["Si", 0.6127, 0.9794, 0.5171], ["O", 0.2095, 0.8757, 0.2221], ["Y", 0.6412, 0.5337, 0.5213], ["Y", 0.5448, 0.8962, 0.0032], ["Si", 0.1108, 0.4675, 0.8697], ["Y", 0.0781, 0.7422, 0.0687], ["O", 0.6046, 0.6628, 0.6593], ["O", 0.9015, 0.2588, 0.212], ["O", 0.404, 0.3707, 0.0792], ["O", 0.4901, 0.1718, 0.6549], ["O", 0.3939, 0.9063, 0.1052], ["Y", 0.1493, 0.9182, 0.6271], ["Y", 0.2871, 0.2186, 0.0025], ["O", 0.7897, 0.3297, 0.0105], ["Y", 0.7954, 0.4109, 0.8302], ["O", 0.8108, 0.1319, 0.3749], ["O", 0.1507, 0.4956, 0.5042], ["Y", 0.4301, 0.7332, 0.6495], ["Y", 0.0618, 0.2316, 0.7182], ["O", 0.8067, 0.4465, 0.5857], ["O", 0.4905, 0.6616, 0.0308], ["O", 0.3024, 0.0236, 0.6525], ["O", 0.5254, 0.9112, 0.5998], ["O", 0.5832, 0.8334, 0.2076], ["Y", 0.6448, 0.1816, 0.9925], ["O", 0.8304, 0.5976, 0.8001], ["Y", 0.7583, 0.2612, 0.5329], ["Y", 0.4698, 0.0173, 0.7657], ["O", 0.6917, 0.889, 0.4379], ["O", 0.6766, 0.0181, 0.0868], ["O", 0.8411, 0.8445, 0.6987], ["O", 0.2318, 0.4255, 0.936], ["Y", 0.9327, 0.514, 0.4849], ["Y", 0.0596, 0.9824, 0.8999], ["O", 0.4261, 0.365, 0.7642], ["O", 0.617, 0.2397, 0.1683], ["O", 0.2132, 0.2611, 0.573], ["Y", 0.2782, 0.7412, 0.8885], ["O", 0.998, 0.6817, 0.575], ["O", 0.3237, 0.694, 0.36], ["O", 0.6018, 0.3632, 0.6148], ["O", 0.3481, 0.5976, 0.7757], ["O", 0.1479, 0.3037, 0.1171], ["Y", 0.7507, 0.3875, 0.1965], ["O", 0.0464, 0.8777, 0.4612], ["Y", 0.9783, 0.2531, 0.0323], ["Y", 0.28, 0.4533, 0.6395], ["O", 0.0216, 0.5513, 0.0955], ["O", 0.6273, 0.5261, 0.9171], ["O", 0.0498, 0.1331, 0.3407], ["Y", 0.429, 0.4836, 0.9181], ["O", 0.2582, 0.0927, 0.1293], ["O", 0.1061, 0.6132, 0.8891], ["Y", 0.834, 0.9174, 0.0433], ["O", 0.1134, 0.4978, 0.2924], ["O", 0.0119, 0.0377, 0.7117], ["O", 0.4172, 0.5473, 0.5209], ["O", 0.4617, 0.1023, 0.9394], ["O", 0.9482, 0.3123, 0.4374], ["Si", 0.412, 0.5845, 0.3874], ["Y", 0.7118, 0.7154, 0.2872], ["Y", 0.7093, 0.7468, 0.7925], ["Y", 0.2313, 0.4737, 0.1359], ["O", 0.1263, 0.1725, 0.8928], ["O", 0.5396, 0.0616, 0.4232], ["O", 0.0124, 0.9515, 0.101], ["O", 0.7856, 0.6538, 0.4532], ["O", 0.6849, 0.5757, 0.1415], ["O", 0.8826, 0.5244, 0.2835], ["O", 0.1199, 0.4334, 0.7337], ["O", 0.2016, 0.8925, 0.9972], ["O", 0.6362, 0.2696, 0.8179], ["Y", 0.6722, 0.0103, 0.2745], ["Si", 0.6306, 0.6258, 0.0224], ["Si", 0.0036, 0.5667, 0.2306], ["Y", 0.9837, 0.7012, 0.7657], ["O", 0.8298, 0.8834, 0.2443], ["O", 0.0277, 0.7116, 0.2612], ["O", 0.2623, 0.6626, 0.0736], ["O", 0.1383, 0.8326, 0.7879], ["O", 0.7073, 0.0676, 0.5913], ["O", 0.6613, 0.9608, 0.8462], ["Y", 0.8139, 0.049, 0.7529], ["Si", 0.5395, 0.2961, 0.715], ["O", 0.8663, 0.2419, 0.7061], ["O", 0.6477, 0.3826, 0.3684], ["Si", 0.9263, 0.2045, 0.3379], ["Y", 0.8676, 0.821, 0.5187], ["Y", 0.1512, 0.6862, 0.4412], ["Y", 0.3648, 0.133, 0.516], ["O", 0.4376, 0.8332, 0.8284], ["O", 0.6939, 0.7531, 0.9903], ["O", 0.2549, 0.7626, 0.5794], ["O", 0.9446, 0.8087, 0.928]]}, "run_times": ["r²SCAN and HSE06 on the channel's crystal in our DFT code (8 atoms): 296 s on 16 vCPUs (Intel Xeon).", "melt, quench and vibrations of the glass with PET-MAD, 6 runs (104 atoms): 2,905 to 3,006 s each on 4 vCPUs (AMD EPYC).", "r²SCAN relaxation of the glass in our DFT code, 6 runs (104 atoms): 149 to 583 s each on 16 vCPUs (AMD EPYC, Intel Xeon).", "levels of the glass in our DFT code, once with HSE06 and twice with dielectric-dependent PBE0, 6 runs (104 atoms): 224 to 432 s each on 16 vCPUs (AMD EPYC, Intel Xeon).", "melt and quench of the insulator on the channel with PET-MAD, 10 runs (269 atoms): 813 to 1,860 s each on 16 vCPUs (AMD EPYC).", "r²SCAN relaxation of the stack in our DFT code, 10 runs (269 atoms): 345 to 575 s each on 16 vCPUs (AMD EPYC, Intel Xeon)."]}